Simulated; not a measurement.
{"formula": "Na3Y2ScSe6", "space_group": "C2/m", "property": "lattice thermal conductivity", "of": {"temperature_K": 300}, "method": {"name": "the phonons' Boltzmann equation with three-phonon, four-phonon and isotope scattering, and wave-like tunnelling between branches, on forces from r²SCAN+rVV10", "program": "The DFT code, phono3py 4.13 and FourPhonon 1.3, with our own scripts for the force constants", "known_error": "In our test of r²SCAN near 300 K on 44 crystals that are bonded in three dimensions, it lay typically 13% above single crystals' measured values and 50% above polycrystals', and one in ten was off by a factor of 2."}, "notes": ["Y and Sc are ordered here on sites with like surroundings, over which a real sample may mix them at random. The conductivity is the ordered model's. Scattering by disorder is left out, so the disordered alloy's may be several times lower, above all where it mixes unlike masses.", "The conductivity is a mean over directions, for the perfect lattice as it is at 0 K, whether or not that survives to this temperature.", "The force constants were fitted to the forces in 118 randomly displaced supercells, with Born charges found by perturbation theory with r²SCAN.", "The strongest bonds set the cubic forces' share, which says little of a loosely held atom.", "The carriers' medians are weighted by the heat that each mode carries, and that of the free path needn't be the product of the other two. These medians follow whichever modes still carry the heat, so more scattering can raise them.", "The carriers' speed along a direction is only its part that way, and the figures that name no direction are of the mean.", "Branches are counted from the lowest at each wavevector.", "The phonons' mesh has 810 wavevectors, and a listed mode's share of the heat is that of all its equivalent wavevectors together. The modes nearest Γ also stand for the longer waves that the mesh misses, so their shares, and those of the lowest frequencies, depend on the mesh.", "Tunnelling between branches is in the conductivity, and is left out of the shares of the heat and of the medians.", "An element's sites are numbered in the order in which the structure lists them.", "Wavevectors q are in the reciprocal axes of the conventional cell.", "The remaining notes are on the crystal's structure and ground state.", "The gap in r²SCAN+rVV10 is typically 20 to 30% too narrow, by our tests."], "values": {"conductivity_W_per_m_K": 3.4, "conductivity_by_axis_W_per_m_K": {"a": 4.5, "b": 4.0, "c": 2.1}, "principal_conductivities_W_per_m_K": [1.7, 4.0, 4.6], "isotopically_pure_conductivity_W_per_m_K": 3.5, "conductivity_in_100_nm_grains_W_per_m_K": 2.7, "conductivity_by_axis_within_one_100_nm_grain_W_per_m_K": {"a": 3.5, "b": 3.2, "c": 1.6}, "frequency_below_which_heat_is_carried_in_100_nm_grains_cm-1": {"50%": 74, "90%": 146}, "percent_of_heat_by_the_lowest_three_branches_in_100_nm_grains": 52, "lattice_thermal_diffusivity_mm2_per_s": 2.1, "isochoric_heat_capacity_MJ_per_m3_K": 1.63, "heat_carriers": {"median_free_path_nm": 18, "median_speed_km_per_s": 2.0, "median_lifetime_ps": 9.2, "percent_of_heat_capacity_that_carries_half_the_heat": 3.1}, "heat_carriers_along_the_best_direction": {"median_speed_km_per_s": 1.6, "median_lifetime_ps": 9.3, "percent_of_heat_capacity_that_carries_half_the_heat": 1.8}, "heat_carriers_along_the_worst_direction": {"median_speed_km_per_s": 1.0, "median_lifetime_ps": 9.2, "percent_of_heat_capacity_that_carries_half_the_heat": 1.2}, "frequency_below_which_heat_is_carried_cm-1": {"50%": 66, "90%": 135}, "percent_of_heat_by_frequency_cm-1": {"0 to 20": 6, "20 to 40": 19, "40 to 60": 20, "60 to 80": 19, "80 to 100": 18, "100 to 120": 7, "120 to 140": 3, "140 to 160": 4, "160 to 180": 2, "over 180": 4}, "percent_of_heat_by_branch": {"1": 16, "2": 19, "3": 24, "4": 7, "5": 5, "6": 6, "7 to 36": 22}, "modes_that_carry_the_most_heat": [{"branch": 3, "at": "q = (1/9, 0, 0)", "equivalent_wavevectors": 2, "frequency_cm-1": 25, "speed_km_per_s": 4.6, "lifetime_ps": 68, "percent_of_heat": 2.9}, {"branch": 2, "at": "q = (1/9, 0, −1/9)", "equivalent_wavevectors": 2, "frequency_cm-1": 16, "speed_km_per_s": 2.5, "lifetime_ps": 190, "percent_of_heat": 2.5}, {"branch": 3, "at": "q = (0, 1/5, 0)", "equivalent_wavevectors": 2, "frequency_cm-1": 26, "speed_km_per_s": 4.8, "lifetime_ps": 28, "percent_of_heat": 1.4}, {"branch": 3, "at": "q = (1/9, 1/5, −1/9)", "equivalent_wavevectors": 4, "frequency_cm-1": 38, "speed_km_per_s": 4.5, "lifetime_ps": 19, "percent_of_heat": 1.3}, {"branch": 3, "at": "q = (0, 0, 1/9)", "equivalent_wavevectors": 2, "frequency_cm-1": 21, "speed_km_per_s": 3.8, "lifetime_ps": 38, "percent_of_heat": 1.1}, {"branch": 1, "at": "q = (0, 1/5, 1/9)", "equivalent_wavevectors": 4, "frequency_cm-1": 19, "speed_km_per_s": 2.5, "lifetime_ps": 46, "percent_of_heat": 1.0}, {"branch": 3, "at": "q = (1/9, 2/5, −1/9)", "equivalent_wavevectors": 4, "frequency_cm-1": 57, "speed_km_per_s": 4.3, "lifetime_ps": 17, "percent_of_heat": 0.8}, {"branch": 3, "at": "q = (1/9, 1/5, 0)", "equivalent_wavevectors": 4, "frequency_cm-1": 38, "speed_km_per_s": 4.7, "lifetime_ps": 10, "percent_of_heat": 0.8}], "heat_capacity_weighted_anharmonic_linewidth_percent_of_frequency": 1.6, "cubic_forces_at_classical_thermal_displacements_percent_of_harmonic": 19, "four_phonon_percent_of_heat_carrying_phonons_scattering": 11, "tunnelling_percent_of_conductivity": 8}, "structure": {"cell": {"a": 7.011, "b": 12.146, "c": 7.245, "beta": 108.86}, "sites": [["Na", "2a", 0, 0, 0], ["Na", "4g", 0, 0.3312, 0], ["Y", "4h", 0, 0.1664, 0.5], ["Sc", "2d", 0, 0.5, 0.5], ["Se", "4i", 0.2552, 0, 0.7287], ["Se", "8j", 0.2372, 0.3392, 0.7292]], "relaxed_in": "r²SCAN+rVV10", "starting_structure": "a calculated one from the Alexandria database"}, "ground_state": {"method": "r²SCAN+rVV10", "program": "dft", "energy_above_hull_meV_per_atom": 7, "magnetic_order": "none"}, "notes_on_the_results": {"notes": ["The direction of the lowest principal value lies 2° from the normal to a and b.", "The conductivity would be 16% higher without four-phonon scattering, and 1% higher in the relaxation-time approximation.", "Our own correction for the longest sound waves, which phono3py's mesh samples poorly, gives 7% of the conductivity.", "The grains' walls are taken to scatter every phonon. The conductivity in grains includes 0.28 W/(m K) of tunnelling, which was calculated again with the walls' scattering added to the modes' widths. The values by axis within one grain include tunnelling.", "Tunnelling isn't calculated again for the mean values without four-phonon scattering and with one isotope of each element, but is held at 0.28 W/(m K).", "By the fitted force constants, the lowest optical mode at Γ is 85 cm⁻¹, with 56% of its kinetic energy on Y and 44% on Se (30% on Se2 and 14% on Se1); and the lowest mode of the waves that double the cell, at q = (0, 0, 1/2), is 44 cm⁻¹, moving the atoms mostly along a, with 61% of its kinetic energy on Se (40% on Se2 and 21% on Se1) and 31% on Y. A mode can be low because its atoms are heavy, so these shares needn't show which atom is held most loosely.", "A separate calculation of its harmonic spectrum, by frozen waves, found no imaginary mode at its own wavevectors."]}, "run_times": {"this_property": ["Drawing of randomly displaced supercells: 1 s on 4 vCPUs (AMD EPYC).", "r²SCAN+rVV10 single point, 122 runs: from 5 s (36 atoms, 2×2×2 k-mesh) to 69 s (60 atoms, 9 k-points) on 16 vCPUs, summing to 31 min.", "r²SCAN DFPT permittivity and Born charges with their ground state (12 atoms, 60 k-points, further k-points of its own for the field's response): 11 s on 16 vCPUs (AMD EPYC).", "phono3py and FourPhonon, phonon Boltzmann transport with three-phonon scattering and randomly sampled four-phonon processes, after a fit of force constants to given forces (12 atoms, 810 three-phonon q-points): 5.5 min on 16 vCPUs (AMD EPYC).", "Together these used 9.7 vCPU-hours."]}}